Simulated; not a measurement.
{"formula": "LiMnPO4", "space_group": "Pnma", "property": "relaxed structure and ground state", "method": {"name": "revPBE", "program": "dft", "in_general": "The crystal is relaxed with density functional theory in a plane-wave PAW code, using revPBE, a GGA functional, with spin. DFT starts from a learned potential's guess (PET-MAD or PET-OMat) where that lies near the starting structure, and from the starting structure too where the guess goes far. A few collinear magnetic orders are tried wherever a moment survives, and the relaxation keeps the starting symmetry unless such an order lowers it. All this is at 0 K, for perfectly ordered crystals, without zero-point energy, spin–orbit coupling, a Hubbard U or long-range dispersion forces."}, "values": {"volume_Å3_per_atom": 11.45, "density_g_per_cm3": 3.25, "formation_energy_eV_per_atom": -1.992, "band_gap_eV": 2.73, "least_direct_gap_eV": 2.78, "magnetic_order": "antiferromagnetic", "net_spin_moment_μB_per_formula_unit": 0.0, "largest_atomic_spin_moment_μB": 4.19}, "structure": {"cell": {"a": 10.658, "b": 6.22, "c": 4.836}, "sites": [["Li", "4a", 0, 0, 0], ["Mn", "4c", 0.2171, 0.25, 0.4756], ["P", "4c", 0.4065, 0.25, 0.9119], ["O", "4c", 0.0428, 0.25, 0.7088], ["O", "4c", 0.4023, 0.25, 0.2309], ["O", "8d", 0.1623, 0.5498, 0.2797]], "relaxed_in": "revPBE", "starting_structure": "a measured one from the Crystallography Open Database", "before_relaxation": {"space_group": "Pnma", "cell": {"a": 10.46, "b": 6.1, "c": 4.744}, "sites": [["Li", "4a", 0, 0, 0], ["Mn", "4c", 0.2183, 0.25, 0.4719], ["P", "4c", 0.4077, 0.25, 0.9081], ["O", "4c", 0.0439, 0.25, 0.7073], ["O", "4c", 0.4032, 0.25, 0.2336], ["O", "8d", 0.1609, 0.5492, 0.2781]]}}, "measured": ["Measured at an unlisted temperature: a = 10.460 Å, b = 6.100 Å and c = 4.744 Å (Geller and Durand, Acta Crystallographica, 1960; COD 9011037). The relaxed volume is 5.9% larger. In the measured cell, the relaxed fractional coordinates put every atom within 0.03 Å of its measured place."], "notes_on_the_results": {"notes": ["Relaxed LiMnPO₄: space group Pnma, 28 atoms in the primitive cell, 11.45 Å³ per atom, 3.25 g/cm³", "Neighbours: Li has 6 O (2 at 2.15, 2 at 2.22 and 2 at 2.28 Å) [LiO₆ octahedron, angles 70 to 110°]. Mn has 6 O (3 at 2.17, 1 at 2.30 and 2 at 2.32 Å) [MnO₆ octahedron, angles 65 to 118°]. P has 4 O (1 at 1.54, 1 at 1.57 and 2 at 1.58 Å). O1 has 1 P at 1.57 Å, 2 Li at 2.15 Å and 1 Mn at 2.17 Å. O2 has 1 P at 1.54 Å, 2 Li at 2.28 Å and 1 Mn at 2.30 Å. O3 has 1 P at 1.58 Å, 2 Mn at 2.17 and 2.32 Å and 1 Li at 2.22 Å. The shortest Li–Li distance is 3.11 Å and Li–Mn 3.39 Å.", "Formation energy: −1.992 eV per atom, from bcc Li (space group Im-3m), α-Mn (space group I-43m, taken as ferrimagnetic, unlike the real metal), black P (space group Cmce; measured enthalpies usually start from red P or else from white P, which lies higher) and O₂ molecules.", "Magnetism: antiferromagnetic, with no net moment. Spins are opposed in all of the Mn–Mn pairs at 4.00 Å and in none at 4.84 Å. The spins form alternating (010) layers, 3.1 Å apart. The moments within atomic spheres, whose radii are about 0.4 of each atom's shortest bond and so grow with it, are Mn ±4.19 μB.", "This is the lowest state found from 15 collinear starts. On the structure relaxed from parallel spins, rougher runs with fewer k-points give the states these energies in meV per Mn, by the share of Mn–Mn pairs that are opposed: this order (all at 4.00 Å, none at 4.84 Å and all at 5.58 Å), −27; all at 4.00 Å, none at 4.84 Å and none at 5.58 Å, −24; half at 4.00 Å, all at 4.84 Å and half at 5.58 Å, −16.8; half at 4.00 Å, none at 4.84 Å and half at 5.58 Å, −16.8; parallel, 0. With the full k-points, and relaxed only where that promised a gain, this state lies 27 meV per Mn below parallel spins. Relaxing this order promised next to no gain, so its structure is the one to which the parallel start relaxed. The list leaves out further states, from −16.7 up.", "Band gap (revPBE): 2.73 eV, indirect, from the zone-boundary point k = (0, 0.5, 0) to Γ. The least direct gap is 2.78 eV, at the zone-boundary point k = (0, 0.5, 0). Here k is in the reciprocal axes of the conventional cell."]}, "run_times": {"this_calculation": ["The learned potential PET-OMat, first guess at the structure, which DFT may not use (28 atoms): 9 s on 4 vCPUs (AMD EPYC).", "revPBE single point, 15 runs (spin-polarised): from 10 s (28 atoms, 16 k-points, light settings) to 25 s (56 atoms, 8 k-points, light settings) on 4 vCPUs (AMD EPYC), summing to 3.9 min.", "revPBE single point, 6 runs (spin-polarised): from 6 s to 17 s (both of those: 56 atoms, 12 k-points, light settings) on 16 vCPUs (AMD EPYC), summing to 60 s.", "revPBE relaxation (28 atoms, 36 k-points, spin-polarised, 8 steps): 18 s on 16 vCPUs (AMD EPYC).", "revPBE single point with band energies, 2 runs (28 atoms, 120 k-points, spin-polarised): 13 s (bands at 8 k-points) and 35 s (bands at 68 k-points) on 16 vCPUs (AMD EPYC).", "Together these used 50 vCPU-minutes."]}}